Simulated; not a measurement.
{"formula": "CrP2S6", "space_group": "R3", "property": "Bader charges", "method": {"name": "r²SCAN+rVV10, with Bader's analysis of the density", "program": "our DFT code", "known_error": "In our tests on over 100 crystals, our DFT code's and VASP's mean charges of an element differed by 0.01 e in the median, and by about 0.3 e at most, in perchlorates, where our DFT code's match a calculation with all the electrons."}, "notes": ["A Bader charge is not an oxidation state: in a salt it's usually smaller, and in an alloy it also counts how the atoms share the space.", "Our own script averages the atoms' charges, and gives any maximum of the density on a bond between two like atoms of a non-metal or metalloid to those atoms.", "Electrons between the atoms, as in an electride, count as an atom's unless the density has a maximum there.", "The remaining notes are on the crystal's structure and ground state.", "Without a U, r²SCAN+rVV10 can turn an insulating sulfide or selenide with moments into a metal, as r²SCAN did GaV₄S₈ in our tests, though most such metals had no gap in HSE06 either.", "r²SCAN+rVV10 can give a metal moments that are too large, or that the real one lacks, and can choose the wrong order."], "values": {"mean_charges_e": {"Cr": 1.41, "P": 1.29, "S": -0.66}, "mean_basin_volumes_Å3": {"Cr": 9.9, "P": 10.9, "S": 25.8}}, "structure": {"cell": {"a": 5.848, "c": 18.893}, "sites": [["Cr", "3a", 0, 0, 0], ["P", "3a", 0, 0, 0.2754], ["P", "3a", 0, 0, 0.3909], ["S", "9b", 0.0146, 0.3576, 0.7499], ["S", "9b", 0.0154, 0.6569, 0.5834]], "relaxed_in": "r²SCAN+rVV10", "starting_structure": "a calculated one from the Alexandria database"}, "ground_state": {"method": "r²SCAN+rVV10", "program": "our DFT code", "energy_above_hull_meV_per_atom": 79, "magnetic_order": "ferromagnetic"}, "run_times": {"this_property": ["Our DFT code, r²SCAN+rVV10 single point with Bader charges (9 atoms, 567 k-points, spin-polarised): 70 s on 16 vCPUs (AMD EPYC)."]}}